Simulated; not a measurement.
{"formula": "B8O", "space_group": "C2/m", "property": "refractive index and optical absorption", "method": {"name": "r²SCAN by independent particles, moved to HSE06's gap, without excitons, local fields, phonons or spin–orbit coupling", "program": "dft", "known_error": "In our tests on 54 crystals with direct gaps over 1.2 eV, it missed the refractive index measured below the gap by 3% on average, while Abbe numbers were about a quarter too high, and absorption near the edge was often only half the measured."}, "notes": ["The onsets share the error of HSE06's gap. In our tests on 150 semiconductors to which it gave 1 to 4 eV, HSE06 missed the measured gap by 0.3 eV on average, and was up to about 1 eV too narrow in ionic ones.", "Coordinates of k are in the reciprocal axes of the conventional cell.", "The remaining notes are on the crystal's structure and ground state.", "The gap in r²SCAN is typically 20 to 30% too narrow, by our tests."], "values": {"refractive_index_at_long_wavelengths": 2.5, "electronic_permittivity": 6.27, "refractive_index_at_589_nm": 2.59, "refractive_index_at_589_nm_by_polarisation": {"at 38° from c": 2.57, "along b": 2.6, "at 36° from a": 2.6}, "birefringence_at_long_wavelengths": 0.021, "birefringence_at_589_nm": 0.024, "abbe_number": 24, "onset_of_direct_absorption_at_1_per_μm_eV": 3.78, "onset_above_band_gap_eV": 0.49, "onset_of_direct_absorption_at_10_per_μm_eV": 4.44, "direct_absorption_at_589_nm_per_μm": 0, "efficiency_of_an_ideal_solar_cell_0.5_μm_thick_by_direct_absorption_percent": 0.4}, "structure": {"cell": {"a": 14.73, "b": 10.578, "c": 5.125, "beta": 92.62}, "sites": [["B", "4i", 0.0006, 0, 0.3353], ["B", "4i", 0.1058, 0, 0.8588], ["B", "4i", 0.3989, 0, 0.1227], ["B", "4i", 0.4998, 0, 0.6645], ["B", "8j", 0.031, 0.1307, 0.8576], ["B", "8j", 0.0307, 0.3682, 0.8593], ["B", "8j", 0.0836, 0.4168, 0.1685], ["B", "8j", 0.0857, 0.0833, 0.1616], ["B", "8j", 0.149, 0.2488, 0.6216], ["B", "8j", 0.1662, 0.1675, 0.3301], ["B", "8j", 0.1677, 0.3368, 0.3302], ["B", "8j", 0.2147, 0.1088, 0.6409], ["B", "8j", 0.2202, 0.382, 0.6402], ["B", "8j", 0.2493, 0.2462, 0.8355], ["O", "4i", 0.309, 0, 0.2363], ["O", "8j", 0.0597, 0.2499, 0.7387]], "relaxed_in": "r²SCAN", "starting_structure": "a calculated one from the Materials Project"}, "ground_state": {"method": "r²SCAN", "program": "dft", "energy_above_hull_meV_per_atom": 23, "magnetic_order": "none"}, "notes_on_the_results": {"notes": ["Every transition is moved up by 0.71 eV, which makes the least direct gap 3.58 eV, as in HSE06. The band gap in HSE06 is 3.29 eV, and without phonons nothing is absorbed between the two. The calculated cell is nearly 4 copies of a smaller one, whose bands it folds together, so the least direct gap here may be an indirect gap of that smaller cell.", "The transition across r²SCAN's least direct gap, at a point near k = (0.84, 0.33, −0.47) in this cell's folded zone, is weak: its Kane energy 2|p|²/m is 0.03 eV, as a mean over polarisations. The first transition at that point whose mean Kane energy is 1 eV or more lies 1.64 eV higher.", "The polarisations' onsets lie close together: their spread, from where one reaches 1 per μm to where all do, is 0.04 eV.", "Up to 11 eV, the mean ε₂, smoothed by 0.1 eV, has a peak of 10 at 8.2 eV."]}, "run_times": {"this_property": ["HSE06 single point with band energies (54 atoms, 36 k-points, bands at 9 k-points): 74 s on 16 vCPUs (Intel Xeon).", "r²SCAN single point with independent-particle optics (54 atoms, 45 k-points, 201 bands, k·p interpolation between the k-points): 30 s on 16 vCPUs (AMD EPYC).", "r²SCAN single point with independent-particle optics (54 atoms, 45 k-points, 1 k-point for the optics, 71 empty bands): 14 s on 16 vCPUs (AMD EPYC).", "Together these used 31 vCPU-minutes."]}}